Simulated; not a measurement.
{"formula": "BaRu2As2", "space_group": "I4/mmm", "property": "phonon-limited electrical resistivity", "method": {"name": "Harmonic phonons and their coupling to the electrons by linear response in r²SCAN, without spin–orbit coupling, and then the Boltzmann equation, whose result our own script scales to the converged plasma energy", "program": "dft", "known_error": "In our tests it gave 0.35 to 1.6 times the measured resistivities of 37 compounds, and typically 0.85 times."}, "notes": ["The mesh of phonons stands for a supercell 12 Å wide. The electrons' smearing of 0.4 eV, with which the phonons were calculated, can hide a weak charge-density wave. For the sums over the Fermi surface, the phonons and their coupling were interpolated onto a much denser mesh.", "The resistivity that is given without an axis is the inverse of the conductivity's mean over directions, the mean free path is a mean too, and the plasma energy a root mean square.", "In our tests on 20 superconductors, λ in r²SCAN was typically 1.5 times the value inferred from experiment."], "caution": "Some of these results are doubtful; see the notes after them.", "structure": {"cell": {"a": 4.163, "c": 12.396}, "sites": [["Ba", "2a", 0, 0, 0], ["Ru", "4d", 0, 0.5, 0.25], ["As", "4e", 0, 0, 0.349]], "relaxed_in": "r²SCAN", "starting_structure": "a calculated one from the Materials Project"}, "values": {"resistivity_300K_microohm_cm": 29, "resistivity_by_axis_300K_microohm_cm": {"a": 25, "c": 40}, "resistivity_rise_300K_percent_per_K": 0.36, "resistivity_77K_microohm_cm": 4.9, "resistivity_of_8nm_wire_along_best_of_three_axes_300K_microohm_cm": 51, "current_weighted_mean_free_path_300K_nm": 9.9, "drude_lifetime_300K_fs": 19, "electronic_thermal_conductivity_by_wiedemann_franz_300K_W_per_m_K": 26, "plasma_energy_eV": 3.0, "plasma_energy_by_axis_eV": {"a": 3.3, "c": 2.3}, "root_mean_square_fermi_speed_1e6_m_per_s": 0.47, "states_of_both_spins_at_fermi_level_per_eV_per_atom": 0.34, "electron_phonon_coupling_lambda": 0.22, "transport_electron_phonon_coupling": 0.23, "phonon_energy_below_which_half_of_the_transport_coupling_lies_meV": 11, "phonon_energy_below_which_half_of_the_resistivity_at_77K_lies_meV": 11}, "measured": ["Measured: resistivity 170 μΩ cm (polycrystal, 310 K, DC four-probe)."], "ground_state": {"method": "r²SCAN", "program": "dft", "energy_above_hull_meV_per_atom": 0, "magnetic_order": "none"}, "notes_on_the_results": {"notes": ["In μΩ cm, the resistivity is 1207 times the transport coupling, λ_tr, over the square of the plasma energy in eV, times 0.96 for how fully 300 K excites the phonons, and times 0.95 for the rest: the current favours the states that scatter least, and the bands change within kT of the Fermi level. The rise with temperature and the value at 77 K are by Ziman's formula, which at 77 K lay 10 to 80% above the full Boltzmann equation in our tests.", "The wire is a square one along a, the best of three directions at right angles, whose walls scatter every electron diffusely. Wires in other directions may differ: in our two tests on cubic metals, they gave up to 7% more in NiAl, and about twice as much in ReO₃.", "The mean free path isn't scaled to the converged plasma energy, and its convergence with the mesh for the Fermi surface wasn't checked. With an eighth of the points on the mesh for the Fermi surface, the resistivity comes out within 1%, and the wire's differs by 3%. The full mesh's density of states is within 3% of the converged one. The phonons' own mesh wasn't refined. At q = (0.5, 0, 0.5) in the reciprocal axes of the cell that is given, where a distortion would double the primitive cell, the phonons are merely interpolated, so an instability there could be missed."]}, "run_times": {"this_property": ["r²SCAN single point, 2 runs (5 atoms): 6 s (100 k-points) and 11 s (800 k-points) on 4 vCPUs (AMD EPYC).", "r²SCAN relaxation (5 atoms, 400 k-points, 2 steps): 12 s on 4 vCPUs (AMD EPYC).", "r²SCAN DFPT electron–phonon coupling with its ground state, Boltzmann resistivity and Eliashberg equations (5 atoms, 432 k-points, 16-point q-mesh, 8,192-point fine k- and q-mesh): 46 min on 60 vCPUs (Intel Xeon).", "Together these used 46 vCPU-hours."]}}